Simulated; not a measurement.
{"material": "amorphous SiO₂/largely crystalline HfO₂ with an oxide layer of 75% Pb and 25% Ta", "family": "dipole layers between amorphous silica and largely crystalline hafnia", "design": {"dopant": "Pb", "codopant": "Ta", "share": 25}, "added_cations_1e14_per_cm2": {"Pb": 5.44, "Ta": 1.81}, "method": "Learned potentials made this structure. NEP89 quenched the two films, and PET-MAD relaxed them, and then, with every mass set to 25 u, melted the middle of the stack at 5000 K, held it at 3200 K for 4.5 ps, cooled it to 1400 K in 9 ps and then to 100 K, and relaxed it. r²SCAN at 500 eV (PAW, Γ point, dipole correction) then relaxed it for up to 12 steps, towards 0.12 eV/Å. Atoms tagged 0 stayed where the potentials put them, and those tagged 2 moved as one body. The undoped stacks' and crystalline oxides' values were calculated beforehand in the DFT code, with the same PAW files. A threshold shift is the vacuum step of a blank, which is the same stack with a layer of HfO₂, less this stack's.", "check_against_measurements": "This method missed its check: for six elements, differences between mean shifts were 0.32 V off, where 0.25 was allowed and predicting no change gives 0.44. That supports a large change's direction, and not its size. The other quantities are unchecked. No measured shift was compared for Pb.", "limits": "There is no silicon channel, gate metal or fixed charge, and the layer was put at the interface by hand. The potentials have no explicit long-range electrostatics. PET-MAD's energies favour large dipoles more than r²SCAN's do, so it probably exaggerates differences between layers. The slab's free faces can set its gap. The melt's height is fixed by an assumed volume for each oxide, which the added thickness mostly repeats.", "note": "This is one small glass. Its step scatters from glass to glass by 0.6 to 1.2 V, depending on the layer, so only the mean of many is a prediction. A state's shares are as the DFT code divides it among the atoms, and another division would give other shares.", "zero_of_the_shifts": "The blank only adds HfO₂ to HfO₂, which should shift nothing, yet its vacuum step lies 0.26 ± 0.05 V from that of the stack with no layer, for an unknown cause. So the zero of these shifts is unsure by about that much, and those from the blank were mostly more negative than the measured ones.", "threshold_shift_of_all_cells_V": {"mean": -0.718, "standard_error": 0.073, "cells": 128, "mean_from_the_stack_with_no_layer": -0.453}, "r2SCAN": {"vacuum_step_hafnia_less_silica_eV": 0.125, "slab_gap_eV": 2.773, "highest_filled_state_shares": {"O": 0.95, "Si": 0.0, "Hf": 0.04, "Pb": 0.0, "Ta": 0.0}, "lowest_empty_state_shares": {"O": 0.35, "Si": 0.02, "Hf": 0.0, "Pb": 0.6, "Ta": 0.02}, "threshold_shift_V": -2.124, "largest_force_left_eV_per_angstrom": 0.086, "dopants": {"Pb": {"effective_coordination_number": 3.26, "oxygen_bond_angstrom": 2.307, "share_of_its_oxygens_on_Si": 0.17, "share_of_its_oxygens_on_Hf": 0.78}, "Ta": {"effective_coordination_number": 4.36, "oxygen_bond_angstrom": 1.891, "share_of_its_oxygens_on_Si": 0.22, "share_of_its_oxygens_on_Hf": 0.56}}, "Si_O_Si_bridges": 45, "oxygens_on_one_Si": 6, "O_O_bonds": 0}, "HSE06_on_that_structure": {"vacuum_step_hafnia_less_silica_eV": 0.12, "slab_gap_eV": 3.721}, "structure_from_the_learned_potentials": {"cell_angstrom": [10.5, 10.5, 30.0], "elements": "O O O O Si O O Si O O O Si O O Si O O Si O O O O O O O O O O Si O Si O Si O O Si O Si O O O O Si O Si O O Si O O Si Si Si O O Si O O O O O Si Si O Si Si O Si Si Si O O O O O O O O O O O Hf Hf O Hf Hf O O O O O O O O O O O O O Hf O Hf O Hf O O O Hf O O O O Hf O O O O O Hf O Hf O Hf Hf Hf Hf Hf Hf Hf Hf O O O Hf Hf O O Hf O O O Hf O Hf O Pb O O O Pb O Ta Pb O Pb O Ta O Pb O Pb O O", "tags": "1011110101001111001100110100100110001000100101010101011100000001010010011121111122212121112221212222221212111222111122121121111121221222222211121111111111111111111", "positions_angstrom": [[1.103, 1.824, 10.173], [8.316, 8.392, 5.658], [5.426, 3.372, 11.56], [2.202, 9.294, 14.313], [1.561, 2.132, 11.694], [9.143, 4.645, 12.963], [6.318, 6.711, 5.479], [6.399, 2.025, 11.822], [1.421, 1.264, 5.733], [5.868, 1.244, 13.144], [6.534, 1.057, 6.158], [5.37, 5.598, 6.171], [1.503, 9.71, 9.584], [4.116, 4.93, 9.823], [9.174, 9.127, 13.302], [0.189, 2.702, 12.366], [9.181, 1.003, 5.799], [1.27, 0.757, 9.03], [7.848, 10.088, 13.175], [7.943, 2.504, 12.008], [0.269, 9.429, 5.934], [5.67, 9.144, 5.966], [8.893, 7.741, 12.493], [3.292, 7.495, 9.405], [2.613, 5.385, 7.774], [6.801, 6.667, 11.329], [7.86, 4.992, 8.335], [8.038, 2.604, 7.516], [4.083, 3.467, 10.582], [3.978, 0.631, 5.934], [2.709, 4.539, 6.39], [9.173, 6.298, 10.174], [2.792, 8.898, 10.199], [3.137, 3.019, 6.687], [5.168, 0.045, 8.231], [8.206, 8.943, 8.558], [2.086, 0.801, 12.47], [0.126, 0.5, 6.316], [1.202, 4.577, 5.797], [2.591, 0.856, 8.103], [4.166, 2.171, 9.614], [9.595, 8.329, 7.979], [6.825, 8.054, 6.24], [2.76, 3.258, 11.553], [2.78, 1.459, 6.602], [6.201, 1.016, 10.555], [8.992, 4.563, 5.996], [8.232, 7.32, 11.033], [10.44, 6.802, 6.005], [7.386, 1.245, 15.261], [10.389, 5.257, 6.478], [1.692, 9.707, 12.852], [3.793, 6.082, 8.614], [0.053, 9.763, 12.691], [9.435, 3.781, 10.298], [6.721, 0.268, 14.176], [3.939, 5.173, 5.502], [8.042, 10.459, 7.992], [7.034, 8.044, 7.869], [0.086, 0.824, 7.929], [4.993, 6.322, 7.571], [9.786, 8.22, 6.364], [7.77, 4.099, 6.985], [8.14, 8.723, 10.155], [9.235, 4.966, 9.204], [4.868, 0.674, 9.673], [6.305, 4.276, 6.327], [5.329, 0.082, 6.608], [9.289, 3.429, 11.886], [7.97, 1.132, 6.88], [10.423, 5.112, 8.113], [2.344, 8.646, 11.756], [2.242, 5.587, 18.658], [1.985, 3.68, 20.432], [5.874, 7.075, 24.467], [1.985, 10.423, 20.558], [4.698, 3.508, 20.807], [7.12, 8.262, 17.069], [4.878, 1.932, 18.722], [7.633, 2.194, 18.488], [8.637, 1.824, 22.705], [1.917, 8.82, 24.093], [4.503, 0.072, 22.994], [7.515, 5.385, 19.186], [9.75, 3.574, 22.994], [5.985, 5.098, 20.397], [5.915, 5.318, 22.511], [9.782, 8.91, 18.82], [7.267, 0.124, 20.028], [10.073, 7.064, 20.885], [8.316, 7.07, 24.519], [3.064, 0.071, 24.518], [3.388, 5.322, 22.706], [2.411, 1.712, 18.942], [0.623, 7.073, 24.465], [5.804, 9.678, 14.98], [5.874, 3.571, 24.469], [0.666, 8.82, 22.508], [3.064, 3.571, 24.521], [1.916, 5.321, 24.093], [8.315, 0.071, 24.517], [7.169, 8.82, 24.094], [0.688, 7.779, 16.661], [1.917, 1.819, 24.093], [9.99, 3.695, 20.918], [0.665, 5.322, 22.507], [9.999, 0.092, 20.811], [3.593, 7.079, 19.201], [4.852, 6.916, 20.812], [3.387, 1.823, 22.705], [8.639, 8.821, 22.704], [8.636, 5.322, 22.703], [9.203, 8.372, 16.795], [10.132, 2.015, 18.955], [4.026, 10.365, 16.998], [8.933, 10.418, 17.045], [8.315, 3.573, 24.521], [5.915, 1.813, 22.511], [2.161, 9.037, 16.38], [0.664, 1.812, 22.509], [3.399, 3.581, 18.94], [2.829, 3.507, 17.002], [7.167, 1.82, 24.095], [3.548, 0.075, 19.195], [8.958, 0.392, 18.988], [0.832, 5.438, 20.349], [1.006, 1.814, 20.418], [8.719, 3.782, 19.34], [4.502, 3.572, 22.997], [6.097, 1.788, 20.324], [3.064, 7.071, 24.519], [5.915, 8.819, 22.511], [4.706, 5.264, 18.824], [9.753, 0.072, 22.992], [7.167, 5.321, 24.095], [3.387, 8.821, 22.704], [0.624, 3.573, 24.463], [4.502, 7.073, 22.994], [5.874, 0.072, 24.467], [0.623, 0.072, 24.465], [2.107, 7.166, 20.578], [0.739, 8.761, 20.326], [2.392, 8.811, 18.592], [9.753, 7.072, 22.992], [5.02, 8.753, 18.746], [6.484, 2.782, 16.659], [9.437, 9.128, 14.893], [4.689, 0.261, 20.828], [10.219, 5.032, 18.667], [1.004, 5.226, 16.823], [1.377, 0.349, 16.472], [5.364, 8.894, 16.759], [5.254, 6.072, 12.63], [4.002, 9.99, 10.36], [9.819, 1.086, 15.438], [8.943, 6.587, 15.646], [8.338, 5.165, 14.662], [6.551, 5.362, 14.295], [3.051, 1.715, 15.764], [3.987, 7.709, 16.429], [6.876, 8.422, 20.366], [8.495, 3.782, 15.85], [7.252, 3.423, 20.76]]}, "structure_after_r2SCAN": {"cell_angstrom": [10.5, 10.5, 30.0], "elements": "O O O O Si O O Si O O O Si O O Si O O Si O O O O O O O O O O Si O Si O Si O O Si O Si O O O O Si O Si O O Si O O Si Si Si O O Si O O O O O Si Si O Si Si O Si Si Si O O O O O O O O O O O Hf Hf O Hf Hf O O O O O O O O O O O O O Hf O Hf O Hf O O O Hf O O O O Hf O O O O O Hf O Hf O Hf Hf Hf Hf Hf Hf Hf Hf O O O Hf Hf O O Hf O O O Hf O Hf O Pb O O O Pb O Ta Pb O Pb O Ta O Pb O Pb O O", "tags": "1011110101001111001100110100100110001000100101010101011100000001010010011121111122212121112221212222221212111222111122121121111121221222222211121111111111111111111", "positions_angstrom": [[1.124, 1.871, 10.123], [8.316, 8.392, 5.658], [5.462, 3.403, 11.503], [2.322, 9.302, 14.117], [1.597, 2.154, 11.641], [9.224, 4.719, 12.802], [6.318, 6.711, 5.479], [6.446, 2.075, 11.718], [1.421, 1.264, 5.733], [5.907, 1.234, 12.985], [6.534, 1.057, 6.158], [5.37, 5.598, 6.171], [1.521, 9.718, 9.564], [4.117, 4.957, 9.817], [9.288, 9.171, 13.113], [0.22, 2.689, 12.326], [9.181, 1.003, 5.799], [1.27, 0.757, 9.03], [7.994, 10.156, 12.92], [7.979, 2.545, 11.954], [0.269, 9.429, 5.934], [5.67, 9.144, 5.966], [8.944, 7.724, 12.44], [3.317, 7.524, 9.325], [2.613, 5.385, 7.774], [6.78, 6.733, 11.292], [7.86, 4.992, 8.335], [8.038, 2.604, 7.516], [4.103, 3.499, 10.572], [3.978, 0.631, 5.934], [2.709, 4.539, 6.39], [9.159, 6.292, 10.157], [2.84, 8.91, 10.127], [3.137, 3.019, 6.687], [5.168, 0.045, 8.231], [8.206, 8.943, 8.558], [2.159, 0.806, 12.342], [0.126, 0.5, 6.316], [1.202, 4.577, 5.797], [2.591, 0.856, 8.103], [4.154, 2.198, 9.601], [9.595, 8.329, 7.979], [6.825, 8.054, 6.24], [2.776, 3.299, 11.532], [2.78, 1.459, 6.602], [6.264, 1.088, 10.43], [8.992, 4.563, 5.996], [8.235, 7.328, 11.009], [10.44, 6.802, 6.005], [7.453, 1.203, 15.059], [10.389, 5.257, 6.478], [1.768, 9.708, 12.687], [3.793, 6.082, 8.614], [0.151, 9.746, 12.425], [9.477, 3.751, 10.234], [6.835, 0.251, 13.932], [3.939, 5.173, 5.502], [8.042, 10.459, 7.992], [7.034, 8.044, 7.869], [0.086, 0.824, 7.929], [4.993, 6.322, 7.571], [9.786, 8.22, 6.364], [7.77, 4.099, 6.985], [8.162, 8.74, 10.146], [9.235, 4.966, 9.204], [4.881, 0.716, 9.652], [6.305, 4.276, 6.327], [5.329, 0.082, 6.608], [9.339, 3.438, 11.825], [7.97, 1.132, 6.88], [10.423, 5.112, 8.113], [2.423, 8.596, 11.659], [2.561, 5.759, 18.221], [2.326, 3.88, 19.995], [6.252, 7.285, 24.022], [2.34, 10.665, 20.174], [5.053, 3.704, 20.338], [7.315, 8.34, 16.763], [5.195, 2.095, 18.278], [7.896, 2.345, 18.126], [9.015, 2.034, 22.259], [2.295, 9.031, 23.648], [4.881, 0.282, 22.549], [7.837, 5.58, 18.706], [10.129, 3.784, 22.549], [6.332, 5.306, 19.944], [6.293, 5.528, 22.066], [10.065, 9.098, 18.497], [7.617, 0.324, 19.744], [10.427, 7.264, 20.437], [8.694, 7.28, 24.074], [3.442, 0.281, 24.072], [3.766, 5.532, 22.26], [2.721, 1.916, 18.488], [1.002, 7.284, 24.02], [5.949, 9.559, 14.592], [6.252, 3.781, 24.024], [1.044, 9.03, 22.063], [3.443, 3.781, 24.076], [2.294, 5.531, 23.648], [8.694, 0.281, 24.072], [7.547, 9.03, 23.649], [0.9, 7.893, 16.412], [2.295, 2.029, 23.648], [10.331, 3.902, 20.449], [1.043, 5.532, 22.062], [10.373, 0.321, 20.388], [3.917, 7.247, 18.76], [5.209, 7.107, 20.351], [3.766, 2.033, 22.26], [9.017, 9.031, 22.259], [9.014, 5.532, 22.258], [9.404, 8.472, 16.581], [10.436, 2.205, 18.487], [4.246, 10.498, 16.578], [9.068, 10.512, 16.758], [8.693, 3.783, 24.076], [6.293, 2.023, 22.066], [2.34, 9.187, 16.16], [1.042, 2.023, 22.064], [3.71, 3.789, 18.508], [3.16, 3.689, 16.564], [7.545, 2.03, 23.65], [3.868, 0.287, 18.821], [9.255, 0.591, 18.653], [1.154, 5.633, 19.907], [1.326, 2.034, 19.967], [9.035, 3.969, 18.873], [4.88, 3.783, 22.552], [6.441, 2.007, 19.909], [3.443, 7.281, 24.074], [6.294, 9.029, 22.066], [5.036, 5.451, 18.373], [10.131, 0.282, 22.547], [7.546, 5.531, 23.65], [3.766, 9.032, 22.259], [1.002, 3.783, 24.018], [4.881, 7.283, 22.549], [6.253, 0.283, 24.022], [1.002, 0.282, 24.02], [2.458, 7.332, 20.153], [1.112, 8.962, 19.923], [2.645, 9.024, 18.268], [10.131, 7.282, 22.547], [5.292, 9.024, 18.416], [6.576, 2.861, 16.361], [9.602, 9.213, 14.678], [5.038, 0.496, 20.407], [10.54, 5.221, 18.209], [1.301, 5.446, 16.381], [1.51, 0.47, 16.18], [5.568, 8.976, 16.454], [5.307, 6.298, 12.751], [4.028, 10.023, 10.335], [9.928, 1.226, 15.205], [9.192, 6.666, 15.471], [8.5, 5.278, 14.52], [6.695, 5.518, 14.248], [3.183, 1.842, 15.402], [4.175, 7.749, 16.317], [7.241, 8.611, 19.978], [8.68, 3.876, 15.665], [7.611, 3.647, 20.326]]}, "run_times": ["melt and quench of 2 cells with the learned potential PET-MAD, 64 runs (163 atoms): 2,686 to 6,185 s each on 4 vCPUs (AMD EPYC).", "r²SCAN relaxation, 128 runs (163 atoms): 104 to 767 s each on 16 vCPUs (AMD EPYC, Intel Xeon).", "HSE06 single point, 4 runs (163 atoms): 394 to 766 s each on 16 vCPUs (AMD EPYC, Intel Xeon)."]}